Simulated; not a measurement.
{"formula": "Rb4CaCd3Cl12", "space_group": "Im-3m", "property": "effective masses", "method": {"name": "r²SCAN+rVV10 without spin–orbit coupling or phonons, as the bare bands' conductivity masses, averaged over each edge's carriers at 300 K", "program": "The DFT code and BoltzTraP2 26.3.1", "known_error": "In our tests against HSE06 with spin–orbit coupling, r²SCAN's mean masses were 8% off for the electrons of 12 semiconductors and 13% off for the holes of nine, which were mostly too light."}, "notes": ["The distance to the next band is the least at one k-point, among the states within 0.1 eV of the edge.", "The calculated cell is nearly 4 copies of a smaller one. That folds the bands, so the next band can be the same one, brought from another wavevector.", "The remaining notes are on the crystal's structure and ground state.", "The gap of a halide in r²SCAN+rVV10 is typically 25 to 35% too narrow, by our tests."], "structure": {"cell": {"a": 10.427}, "sites": [["Rb", "8c", 0.25, 0.25, 0.25], ["Ca", "2a", 0, 0, 0], ["Cd", "6b", 0, 0.5, 0.5], ["Cl", "12d", 0.25, 0, 0.5], ["Cl", "12e", 0.2541, 0, 0]], "relaxed_in": "r²SCAN+rVV10", "starting_structure": "a calculated one from the Alexandria database"}, "values": {"electron_mass_mₑ": 0.38, "electron_density_of_states_mass_mₑ": 0.37, "effective_density_of_conduction_states_at_300_K_per_cm3": 5.7e+18, "distance_to_the_next_conduction_band_eV": 2.16, "hole_mass_mₑ": 0.91, "hole_density_of_states_mass_mₑ": 0.85, "effective_density_of_valence_states_at_300_K_per_cm3": 2e+19, "distance_to_the_next_valence_band_eV": 0.24}, "ground_state": {"method": "r²SCAN+rVV10", "program": "dft", "energy_above_hull_meV_per_atom": 24, "magnetic_order": "none"}, "run_times": {"this_property": ["r²SCAN+rVV10 single point with band energies, 2 runs (20 atoms, 3×3×3 k-mesh): 16 s (bands at 10 k-points) and 23 s (bands at 8 k-points) on 4 vCPUs.", "r²SCAN+rVV10 single point with band energies, 4 runs (20 atoms, 3×3×3 k-mesh): from 15 s (bands at 22 k-points) to 48 s (bands at 320 k-points) on 16 vCPUs (Intel Xeon), summing to 2.0 min.", "BoltzTraP2, band interpolation and Boltzmann transport (20 atoms, 6 bands, 73 irreducible k-points): 4 s on 4 vCPUs (AMD EPYC).", "Together these used 35 vCPU-minutes."]}}